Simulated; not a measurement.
{"formula": "Sn6PSe3S2", "space_group": "C2/m", "property": "electric field gradients and quadrupole couplings", "method": {"name": "r²SCAN+rVV10", "program": "dft", "known_error": "In our tests on 74 crystals, 83 quadrupole couplings of various elements lay typically 10% from the measured ones, and within 25% four times in five, though small ones can be far off."}, "notes": ["The gradients are for atoms at rest. Vzz is the tensor's principal value of largest size. A coupling is the size of eQVzz/h, for the isotope's tabulated quadrupole moment Q (Stone, IAEA, INDC(NDS)-0833, 2021). A site's number counts its element's sites in the structure's order.", "Spin–orbit coupling is left out, which can move the gradients at and beside Sn. In our tests it moved some heavy elements' by next to nothing, and Bi's in Bi₂Se₃ by over half."], "caution": "Some of these results are doubtful; see the notes after them.", "structure": {"cell": {"a": 7.135, "b": 12.358, "c": 7.146, "beta": 109.24}, "sites": [["Sn", "4i", 0.2442, 0, 0.7595], ["Sn", "8j", 0.2404, 0.162, 0.2347], ["P", "2a", 0, 0, 0], ["Se", "2d", 0, 0.5, 0.5], ["Se", "4h", 0, 0.1631, 0.5], ["S", "4g", 0, 0.3304, 0]], "relaxed_in": "r²SCAN+rVV10", "starting_structure": "a calculated one from the Alexandria database"}, "values": {"sites": {"Sn1": {"Vzz_1e21_V_per_m2": -6.79, "asymmetry": 0.11}, "Sn2": {"Vzz_1e21_V_per_m2": -6.91, "asymmetry": 0.09}, "P": {"Vzz_1e21_V_per_m2": -0.94, "asymmetry": 0.74}, "Se1": {"Vzz_1e21_V_per_m2": 3.63, "asymmetry": 0.16}, "Se2": {"Vzz_1e21_V_per_m2": 2.94, "asymmetry": 0.28}, "S": {"Vzz_1e21_V_per_m2": -1.18, "asymmetry": 0.24, "Vzz_axis": "at 54° to its shortest bond (to Sn)", "isotope": "33S", "quadrupole_coupling_size_MHz": 1.98, "highest_NQR_line_MHz": 0.999}}}, "ground_state": {"method": "r²SCAN+rVV10", "program": "dft", "energy_above_hull_meV_per_atom": 73, "magnetic_order": "none"}, "notes_on_the_results": {"notes": ["At S, a coarser mesh of k-points changes the gradient by 6%.", "By Löwdin's projections, S's p orbital along the axis of Vzz holds 1.55 electrons, and the two across it 1.52 each on average. These counts move charge from anions to cations, so they compare only between sites with like neighbours, and to about 0.03 electron. In our tests an imbalance of under 0.2 electron followed the gradient poorly.", "At Sn1, Sn2, P, Se1 and Se2, a coarser mesh of k-points may change the gradient by up to a quarter, or by 0.04 × 10²¹ V/m² where it is small."]}, "run_times": {"this_property": ["r²SCAN+rVV10 single point with electric field gradients, 2 runs (12 atoms): 16 s (288 k-points) and 26 s (9×9×9 k-mesh) on 16 vCPUs (AMD EPYC).", "r²SCAN+rVV10 single point (12 atoms, 288 k-points): 19 s on 16 vCPUs (AMD EPYC).", "Together these used 16 vCPU-minutes."]}}